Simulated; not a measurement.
{"formula": "MgHgSnS4", "space_group": "Imma", "property": "effective masses", "method": {"name": "r²SCAN without spin–orbit coupling or phonons, as the bare bands' conductivity masses, averaged over each edge's carriers at 300 K", "program": "The DFT code and BoltzTraP2 26.3.1", "known_error": "In our tests against HSE06 with spin–orbit coupling, r²SCAN's mean masses were 8% off for the electrons of 12 semiconductors and 13% off for the holes of nine, which were mostly too light."}, "notes": ["A carrier's mass is the harmonic mean over directions.", "The distance to the next band is the least at one k-point, among the states within 0.1 eV of the edge.", "Coordinates of k are in the reciprocal axes of the conventional cell."], "caution": "The crystal's structure or ground state is in some doubt; see the notes after the results.", "values": {"electron_mass_mₑ": 0.14, "electron_masses_by_direction_mₑ": {"along a": 0.13, "along c": 0.13, "along b": 0.17}, "electron_density_of_states_mass_mₑ": 0.13, "effective_density_of_conduction_states_at_300_K_per_cm3": 1.2e+18, "conduction_bottom_at": "Γ", "distance_to_the_next_conduction_band_eV": 0.63, "hole_mass_mₑ": 0.84, "hole_masses_by_direction_mₑ": {"along a": 0.55, "along c": 0.87, "along b": 1.8}, "hole_density_of_states_mass_mₑ": 3.6, "effective_density_of_valence_states_at_300_K_per_cm3": 1.7e+20, "valence_top_at": "near k = (0, 0.29, 0)", "distance_to_the_next_valence_band_eV": 0.03}, "structure": {"cell": {"a": 7.618, "b": 7.727, "c": 10.667}, "sites": [["Mg", "4c", 0.25, 0.25, 0.25], ["Hg", "4e", 0, 0.25, 0.6524], ["Sn", "4a", 0, 0, 0], ["S", "8h", 0, 0.0296, 0.236], ["S", "8i", 0.2312, 0.25, 0.0048]], "relaxed_in": "r²SCAN", "starting_structure": "a calculated one from the Alexandria database"}, "ground_state": {"method": "r²SCAN", "program": "dft", "energy_above_hull_meV_per_atom": 3, "magnetic_order": "none"}, "notes_on_the_results": {"notes": ["The valence band comes within 0.02 eV of its top at Γ too.", "The remaining notes are on the crystal's structure and ground state.", "Without spin–orbit coupling, a narrow gap in r²SCAN of a compound of Sb, Te, Hg or Tl can be too wide as well as too narrow."]}, "run_times": {"this_property": ["r²SCAN single point with band energies, 2 runs (14 atoms, 4×4×4 k-mesh): 12 s (bands at 38 k-points) and 12 s (bands at 1 k-point) on 4 vCPUs.", "r²SCAN single point with band energies, 5 runs (14 atoms, 4×4×4 k-mesh): from 9 s (bands at 257 k-points) to 25 s (bands at 320 k-points) on 16 vCPUs, summing to 79 s.", "BoltzTraP2, band interpolation and Boltzmann transport (14 atoms, 8 bands, 768 irreducible k-points): 21 s on 4 vCPUs (Intel Xeon).", "Together these used 24 vCPU-minutes."]}}